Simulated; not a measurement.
{"formula": "LaPd2As2", "space_group": "I4/mmm", "property": "sound speeds, the Debye temperature, and rough estimates of the thermal conductivity", "method": {"name": "Christoffel's equation for sound, starting from the crystal as relaxed in revPBE+D3", "program": "dft", "run_in": "revPBE+D3", "by_quantity": ["Debye temperature, longitudinal speed of sound, transverse speed of sound: revPBE+D3, from the elastic constants"], "in_general": "The elastic constants, from strained cells in the ground state's own method, give the speeds and the Debye temperature. Cahill's model gives the conductivity of a glass, and Slack's formula a rough one for the crystal, with no scattering calculated and the anharmonicity guessed from Poisson's ratio. In our test on 51 measured crystals, with r²SCAN's elastic constants, Slack's was typically off by a factor of 2.6, either way. The ground state's own program gives the stresses. Our own scripts fit the elastic constants to them, and apply the published formulas."}, "values": {"longitudinal_sound_speed_of_a_polycrystal_in_km/s": 4.54, "shear_sound_speed_of_a_polycrystal_in_km/s": 2.31, "Debye_mean_of_the_sound_speeds_in_km/s": 2.58, "highest_sound_speed_in_any_direction_in_km/s": 4.71, "lowest_sound_speed_in_any_direction_in_km/s": 1.94, "acoustic_impedance_of_a_polycrystal_in_MRayl": 40.4, "Debye_temperature_from_the_elastic_constants_in_K": 289, "least_lattice_thermal_conductivity_at_300_K_by_Cahill's_model_in_W/(m_K)": 0.67, "lattice_thermal_conductivity_at_300_K_by_Slack's_formula_in_W/(m_K)": null}, "structure": {"cell": {"a": 4.235, "c": 10.427}, "sites": [["La", "2a", 0, 0, 0], ["Pd", "4d", 0, 0.5, 0.25], ["As", "4e", 0, 0, 0.3817]], "relaxed_in": "revPBE+D3", "starting_structure": "a calculated one from the Materials Project"}, "notes_on_the_results": {"notes": ["Sound, from the elastic constants by the DFT code's revPBE+D3: in a polycrystal 4.54 km/s lengthwise and 2.31 in shear, from a bulk modulus of 120 GPa, a shear modulus of 47.4 GPa and a density of 8.91 g/cm³. Its acoustic impedance is 40.4 MRayl.", "The three waves' speeds in km/s are 4.46, 2.57 and 2.24 along a; 4.39, 2.57 and 2.57 along c. Over all directions they range from 1.94 to 4.71.", "Debye temperature: 289 K, from a mean speed of 2.58 km/s, which is over the single crystal's directions and weights the slowest waves most.", "Cahill's model gives 0.67 W/(m K) at 300 K for the conductivity that its lattice would have as a glass, which is roughly the least that it could have.", "In revPBE+D3 it is a metal, whose electrons carry and scatter heat, so Slack's estimate is left out."]}, "run_times": {"this_calculation": ["revPBE+D3 relaxation in a fixed cell for the elastic constants, 4 runs (5 atoms, 16×16×16 k-mesh): from 15 s (3 steps) to 55 s (5 steps) on 16 vCPUs (AMD EPYC), summing to 2.1 min."]}}